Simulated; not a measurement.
{"material": "HfO2 with Ti on 6.25% of the cation sites, as a (111) film at +1% biaxial strain", "series": ["Fluorite oxides with 2 Ti on cation sites, in a cell of 32 formula units, as a (111) film at +1% strain: the host changes", "HfO2 with 2 X on cation sites, in a cell of 32 formula units, as a (111) film at +1% strain: the element X changes", "HfO2 with 2 Ti on cation sites, in a cell of 32 formula units, as a (111) film: the strain changes"], "method": "Plane-wave PAW DFT in our DFT code, with static nuclei, in a neutral periodic cell of 32 formula units, Hf30Ti2O64. Structures were searched with the learned potential PET-MAD, which also proposed the steps, and relaxed on r²SCAN+rVV10's forces at the k-point (¼, ¼, ¼). Values in r²SCAN, PBEsol and LDA are each relaxed again in that functional, on its own lattice, and HSE06's are single points on the r²SCAN+rVV10 structures. Energies, gaps and charges are taken on four k-points that include Γ, after a search for lower electronic states, which also tries spin in the main method, and in the others if the gap is narrow. A gap is between the last filled and the first empty level there, a defect's included. The smooth cutoff is centred at 570 eV, or 510 eV in HSE06. The film is a bulk cell with no surfaces, whose plane is held at this strain from the same composition's stress-free polar phase (positive is tensile). It can stretch and shear out of that plane. The polar phase's long axis is a, its polar and spacer layers alternate along b, and its polar axis is c. Space groups are those of the pure oxides. The starting state was tested for a plateau by relaxing its atoms further, towards 0.001 eV/Å, and then its cell if they moved, and any fall of over 0.5 meV per formula unit was kept. The reversed states and any minimum on a route weren't tested so. The cations are in one fixed quasi-random arrangement. Coordinations are Hoppe's effective ones, with their weighted bond lengths. The dopants' and vacancies' sites aren't searched again in the reversed state, so it can differ in energy. Uniform reversal is a climbing elastic band on which the rows of anions along c are held in step, as is the ions' net shift along a and b. The atoms are otherwise free. A barrier is its top over the starting state. That top wasn't tested for a second unstable direction, so a lower way may lie beside it. The polarisation is half the charge that a reversal moves along c, by Berry phases. Those phases, and the images' and the reversed state's energies, are at (¼, ¼, ¼). The steepest slope is the field along c at which the band's own path would run downhill throughout. Nothing is relaxed in a field, so it only estimates the intrinsic coercive field. Real films switch by nuclei and moving walls, at lower fields. The free path holds no atoms, and its barrier depends on the cell's size. It was searched with PET-MAD, on which its way between the saddles rests. The other methods have only the saddle that is highest in the main one.", "known_errors": ["The checks against measurements give mean differences, for r²SCAN+rVV10 unless another method is named. Our marks were set beforehand. A value's is in brackets, and changes between compositions or stresses have to be within 50% of their size, with 80% going the right way.", "The polarisation by the tetragonal route, against spontaneous ones inferred from Y-doped HfO2 films: 12% off on 3 values (mark 20%). This met our marks.", "That polarisation, against √3 times the remanent one of (111) HfO2 films with Ce, Y or Zr: 2.1 times as large on 5 values (mark 20%); the changes are 46% off; 2 of 2 go the right way. This missed our marks. A remanent value counts only the part of a film that is polar and switches.", "The steepest slope of a uniform reversal's energy against its polarisation, on the route where it's least, against the coercive fields along c of (111) HfO2 films with Ce, Y or Zr: 7.7 times as large on 5 values (mark 50%). This missed our marks. Films switch by nuclei and moving walls.", "Barriers have no measured values. Other dopants weren't checked, nor the effects of vacancies or strain.", "VASP's r²SCAN+rVV10 differs by 4% on 22 barriers (of 74 meV per formula unit on average).", "In undoped crystals, on 24 barriers (of 106 meV per formula unit on average), the differences from the RPA are 5% for r²SCAN+rVV10, 7% for r²SCAN, 5% for PBEsol, 9% for LDA and 12% for HSE06.", "The free path is searched twice, the second time harder, and the lower sound one is kept. ", "Our DFT code warns that the Berry phases' mesh is coarse, but 2×2×4 k-points changed 15 polarisations by 0.3% at most.", "Another quasi-random arrangement of the dopants changed 48 uniform barriers by 11% on average, and 37 meV per formula unit at most."], "doubts": ["Some of these results are doubtful; see the notes after them."], "starting_state": {"r²SCAN+rVV10": {"a_b_c_A": [5.253, 5.016, 5.043], "angles_deg": [90.8, 90.6, 90.6], "volume_per_cation_site_A3": 33.21, "by_element": {"Ti": {"coordination": 5.7, "bond_A": 2.006, "bader_charge_e": 2.36}, "Hf": {"coordination": 6.7, "bond_A": 2.133, "bader_charge_e": 2.73}, "O": {"coordination": 3.4, "bond_A": 2.123, "bader_charge_e": -1.35}}, "mean_anion_shifts_from_fluorite_A": {"tetragonal_along_a": 0.364, "polar_along_c": 0.269, "antipolar_along_c": 0.277}, "mean_stress_in_the_plane_GPa": 3.2}, "gap_eV": {"r²SCAN+rVV10": 3.37, "HSE06": 4.66}}, "uniform_reversal": {"by the tetragonal structure": {"motion": "The threefold oxygens go back through their fluorite sites, and the same layers end polar.", "barrier_meV_per_formula_unit": {"r²SCAN+rVV10": 75.8, "r²SCAN": 72.0, "PBEsol": 71.4, "LDA": 74.5, "HSE06": 70.8}, "polarisation_uC_per_cm2": {"r²SCAN+rVV10": 50.9, "r²SCAN": 47.9, "PBEsol": 51.5, "LDA": 55.1}, "steepest_slope_as_a_field_there_and_back_MV_per_cm": {"r²SCAN+rVV10": [14.1, 20.6], "r²SCAN": [12.8, 20.3], "PBEsol": [14.1, 21.5], "LDA": [15.1, 20.4]}, "reversed_state's_energy_meV_per_formula_unit": {"r²SCAN+rVV10": 3.9, "r²SCAN": 4.5, "PBEsol": 3.6, "LDA": 3.4}, "r²SCAN+rVV10": {"tetragonal_minimum": "a distorted one, in which only 67% of the Hf and Zr that could have eight bonds keep them", "polarisation_normal_to_the_film_uC_per_cm2": 29.4, "anions'_mean_travel_against_the_cations_A": 0.544, "effective_charge_of_an_anion_over_that_travel_e": -1.94, "images": {"charge_switched_uC_per_cm2": [0.0, 7.1, 14.3, 23.0, 34.8, 41.3, 50.3, 62.2, 73.3, 80.6, 87.8, 94.7, 101.9], "energy_meV_per_formula_unit": [0.0, 8.5, 28.3, 49.9, 59.2, 57.5, 55.0, 65.2, 75.8, 68.8, 46.0, 17.4, 3.9], "largest_force_left_eV_per_A": 0.03}}, "top": {"r²SCAN+rVV10": {"a_b_c_A": [5.219, 5.044, 5.052], "angles_deg": [90.4, 90.9, 90.7], "volume_per_cation_site_A3": 33.24, "by_element": {"Ti": {"coordination": 4.3, "bond_A": 1.909, "bader_charge_e": 2.34}, "Hf": {"coordination": 6.2, "bond_A": 2.117, "bader_charge_e": 2.73}, "O": {"coordination": 3.0, "bond_A": 2.102, "bader_charge_e": -1.35}}, "mean_anion_shifts_from_fluorite_A": {"tetragonal_along_a": 0.325, "polar_along_c": -0.117, "antipolar_along_c": -0.071}, "mean_stress_in_the_plane_GPa": 0.7}, "gap_eV": {"r²SCAN+rVV10": 3.63, "HSE06": 4.92}}}, "with the layers changing roles": {"motion": "The spacer layers turn polar as the polar ones turn into spacers. Halfway is the Pbcn structure, or the tetragonal one where the antipolar shift vanishes.", "barrier_meV_per_formula_unit": {"r²SCAN+rVV10": 61.7, "r²SCAN": 36.0, "PBEsol": 59.1, "HSE06": 26.9}, "HSE06_along_the_band": {"about": "The r²SCAN+rVV10 top is image 4, where the start is 0. HSE06 was run on each inner image whose r²SCAN+rVV10 energy over the start is positive and exceeds 80% of HSE06's at that top, and its highest counts as its top. Its own path wasn't relaxed.", "energy_by_image_meV_per_formula_unit": {"2": 15.7, "3": 26.8, "4": 24.5, "5": 20.8, "6": 17.5, "7": 20.9, "8": 24.5, "9": 26.9, "10": 15.8}}, "polarisation_uC_per_cm2": {"r²SCAN+rVV10": 50.2, "r²SCAN": 47.0, "PBEsol": 51.0, "LDA": 54.8}, "steepest_slope_as_a_field_there_and_back_MV_per_cm": {"r²SCAN+rVV10": [11.9, 12.0], "r²SCAN": [8.5, 8.5], "PBEsol": [11.5, 11.5], "LDA": [15.2, 15.2]}, "reversed_state's_energy_meV_per_formula_unit": {"r²SCAN+rVV10": 0.0, "r²SCAN": 0.0, "PBEsol": 0.0, "LDA": 0.0}, "antipolar_shift_near_halfway_A": {"r²SCAN+rVV10": 0.32, "r²SCAN": 0.34, "PBEsol": 0.32, "LDA": 0.29}, "r²SCAN+rVV10": {"polarisation_normal_to_the_film_uC_per_cm2": 29.0, "anions'_mean_travel_against_the_cations_A": 0.537, "effective_charge_of_an_anion_over_that_travel_e": -1.94, "images": {"charge_switched_uC_per_cm2": [0.0, 7.6, 16.5, 27.4, 38.4, 43.4, 50.4, 57.5, 62.2, 73.1, 84.0, 92.8, 100.4], "energy_meV_per_formula_unit": [0.0, 10.0, 31.6, 53.5, 61.9, 61.4, 60.7, 61.4, 61.8, 53.7, 31.9, 10.3, 0.0], "largest_force_left_eV_per_A": 0.04}}, "top": {"r²SCAN+rVV10": {"a_b_c_A": [5.465, 4.966, 5.124], "angles_deg": [90.4, 87.4, 88.7], "volume_per_cation_site_A3": 34.72, "by_element": {"Ti": {"coordination": 5.5, "bond_A": 1.959, "bader_charge_e": 2.37}, "Hf": {"coordination": 5.9, "bond_A": 2.086, "bader_charge_e": 2.73}, "O": {"coordination": 2.9, "bond_A": 2.078, "bader_charge_e": -1.36}}, "mean_anion_shifts_from_fluorite_A": {"tetragonal_along_a": 0.475, "polar_along_c": 0.069, "antipolar_along_c": 0.302}, "mean_stress_in_the_plane_GPa": -0.5}, "gap_eV": {"r²SCAN+rVV10": 3.8, "HSE06": 5.11}}}, "across the cation planes": {"motion": "The threefold oxygens go on through a plane of cations, by the Pbcm structure. That moves charge the opposite way to the other two routes.", "barrier_meV_per_formula_unit": {"r²SCAN+rVV10": 164.6, "r²SCAN": 178.7, "PBEsol": 164.5, "LDA": 162.6, "HSE06": 192.5}, "polarisation_uC_per_cm2": {"r²SCAN+rVV10": 71.0, "r²SCAN": 73.1, "PBEsol": 70.4, "LDA": 69.0}, "steepest_slope_as_a_field_there_and_back_MV_per_cm": {"r²SCAN+rVV10": [16.5, 17.3], "r²SCAN": [17.2, 17.9], "PBEsol": [16.9, 17.7], "LDA": [17.6, 18.6]}, "reversed_state's_energy_meV_per_formula_unit": {"r²SCAN+rVV10": 1.9, "r²SCAN": 2.4, "PBEsol": 1.7, "LDA": 1.6}, "r²SCAN+rVV10": {"polarisation_normal_to_the_film_uC_per_cm2": 41.0, "anions'_mean_travel_against_the_cations_A": 0.72, "effective_charge_of_an_anion_over_that_travel_e": -2.04, "images": {"charge_switched_uC_per_cm2": [0.0, 9.0, 20.5, 35.2, 52.5, 71.6, 90.2, 107.2, 121.6, 133.2, 142.0], "energy_meV_per_formula_unit": [0.0, 11.2, 45.6, 95.4, 143.6, 164.2, 145.0, 98.4, 47.2, 12.4, 1.9], "largest_force_left_eV_per_A": 0.04}}, "top": {"r²SCAN+rVV10": {"a_b_c_A": [5.278, 4.966, 4.984], "angles_deg": [92.1, 91.0, 90.9], "volume_per_cation_site_A3": 32.62, "by_element": {"Ti": {"coordination": 5.4, "bond_A": 1.981, "bader_charge_e": 2.34}, "Hf": {"coordination": 6.2, "bond_A": 2.121, "bader_charge_e": 2.72}, "O": {"coordination": 3.0, "bond_A": 2.097, "bader_charge_e": -1.35}}, "mean_anion_shifts_from_fluorite_A": {"tetragonal_along_a": 0.359, "polar_along_c": 0.625, "antipolar_along_c": 0.625}, "mean_stress_in_the_plane_GPa": 5.1}, "gap_eV": {"r²SCAN+rVV10": 3.46, "HSE06": 4.65}}}}, "easiest_uniform_route": {"r²SCAN+rVV10": "with the layers changing roles", "r²SCAN": "with the layers changing roles", "PBEsol": "with the layers changing roles", "LDA": "by the tetragonal structure", "HSE06": "with the layers changing roles"}, "lowest_free_path_found": {"search": "PET-MAD relaxed 14 paths, towards 3 reversed states. The one that was kept, by its r²SCAN+rVV10 top, began as the route with the layers changing roles, taken as a moving front. It has 2 high summits in PET-MAD, of which r²SCAN+rVV10 refined 1.", "barrier_meV_per_formula_unit": {"r²SCAN+rVV10": 57.6, "r²SCAN": 32.8, "PBEsol": 55.0, "HSE06": 20.2}, "r²SCAN+rVV10": {"barrier_eV_per_cell": 1.84, "barrier_over_the_lowest_uniform_one": 0.93, "rows_of_oxygen_at_the_top": {"under a fifth of the way": 0, "on their way": 16, "over four fifths of the way": 0}}, "top": {"r²SCAN+rVV10": {"a_b_c_A": [5.466, 4.961, 5.13], "angles_deg": [90.4, 87.4, 88.7], "volume_per_cation_site_A3": 34.74, "by_element": {"Ti": {"coordination": 5.5, "bond_A": 1.953, "bader_charge_e": 2.37}, "Hf": {"coordination": 5.9, "bond_A": 2.089, "bader_charge_e": 2.74}, "O": {"coordination": 2.9, "bond_A": 2.079, "bader_charge_e": -1.36}}, "mean_anion_shifts_from_fluorite_A": {"tetragonal_along_a": 0.477, "polar_along_c": -0.075, "antipolar_along_c": 0.304}, "mean_stress_in_the_plane_GPa": -0.2}, "gap_eV": {"r²SCAN+rVV10": 3.78, "HSE06": 5.1}}}, "changes": {"from": "HfO2 with Ti on 6.25% of the cation sites, as a (111) film at 0% biaxial strain", "the barrier to uniform reversal by the tetragonal structure, in meV per formula unit": {"r²SCAN+rVV10": -3.3, "r²SCAN": -4.1, "PBEsol": -3.3, "LDA": -5.2, "HSE06": 2.4, "methods_agree_on_the_sign": "no"}, "the barrier to uniform reversal with the layers changing roles, in meV per formula unit": {"r²SCAN+rVV10": -13.2, "r²SCAN": -13.0, "PBEsol": -10.5, "LDA": -5.4, "HSE06": -12.2, "methods_agree_on_the_sign": "yes"}, "the barrier to uniform reversal across the cation planes, in meV per formula unit": {"r²SCAN+rVV10": 9.1, "r²SCAN": 10.0, "PBEsol": 8.4, "LDA": 9.3, "HSE06": 10.9, "methods_agree_on_the_sign": "yes"}, "the barrier on the lowest free path found, in meV per formula unit": {"methods_agree_on_the_sign": "no", "note": "The two paths lead to different reversed states, by different routes, which the methods can rank differently."}, "the polarisation that reverses by the tetragonal structure, in μC/cm²": {"r²SCAN+rVV10": -3.2, "r²SCAN": -3.5, "PBEsol": -3.1, "LDA": -2.5, "methods_agree_on_the_sign": "yes"}, "the polarisation that reverses across the cation planes, in μC/cm²": {"r²SCAN+rVV10": 2.1, "r²SCAN": 2.4, "PBEsol": 2.1, "LDA": 1.5, "methods_agree_on_the_sign": "yes"}}, "r²SCAN+rVV10_structure_at_the_top_with_the_layers_changing_roles": {"cell_A": [[10.929, -0.173, 0.08], [0.381, 9.924, 0.08], [0.381, -0.173, 10.24]], "fractional_positions": {"Ti": "0.0289 0.9912 0.0120; 0.2186 0.5080 0.2703", "Hf": "0.0229 0.9961 0.5151; 0.9827 0.2352 0.2491; 0.9770 0.2411 0.7587; 0.0289 0.4956 0.0166; 0.0183 0.4921 0.5154; 0.9803 0.7433 0.2568; 0.9782 0.7443 0.7582; 0.2259 0.0112 0.2570; 0.2249 0.0113 0.7641; 0.2708 0.2644 0.0268; 0.2709 0.2520 0.5178; 0.2266 0.5141 0.7563; 0.2728 0.7517 0.0211; 0.2706 0.7519 0.5148; 0.5217 0.9954 0.0178; 0.5201 0.9959 0.5151; 0.4775 0.2469 0.2598; 0.4725 0.2443 0.7605; 0.5291 0.4984 0.0129; 0.5233 0.4922 0.5198; 0.4786 0.7406 0.2569; 0.4744 0.7437 0.7573; 0.7254 0.0080 0.2607; 0.7231 0.0121 0.7597; 0.7741 0.2538 0.0182; 0.7764 0.2490 0.5157; 0.7279 0.5065 0.2627; 0.7303 0.5139 0.7577; 0.7740 0.7558 0.0213; 0.7734 0.7539 0.5182", "O": "0.1519 0.1322 0.1170; 0.0845 0.1195 0.3675; 0.1487 0.1333 0.6214; 0.0701 0.1069 0.8684; 0.0901 0.3854 0.1721; 0.1831 0.3987 0.4224; 0.0832 0.3906 0.6742; 0.1836 0.3985 0.9193; 0.1621 0.6230 0.1260; 0.0784 0.6109 0.3635; 0.1473 0.6334 0.6165; 0.0842 0.6246 0.8696; 0.0833 0.8897 0.1663; 0.1795 0.8928 0.4186; 0.0824 0.8911 0.6735; 0.1825 0.8994 0.9283; 0.4039 0.1297 0.1159; 0.3326 0.1310 0.3644; 0.3992 0.1195 0.6192; 0.3218 0.1440 0.8661; 0.3305 0.3774 0.1843; 0.4320 0.3507 0.4286; 0.3331 0.3639 0.6712; 0.4315 0.3574 0.9282; 0.4159 0.6327 0.1065; 0.3227 0.6273 0.3547; 0.3986 0.6187 0.6165; 0.3317 0.6345 0.8646; 0.3367 0.8660 0.1731; 0.4295 0.8489 0.4264; 0.3289 0.8610 0.6729; 0.4289 0.8589 0.9213; 0.6559 0.1278 0.1165; 0.5804 0.1179 0.3651; 0.6504 0.1313 0.6155; 0.5742 0.1160 0.8657; 0.5870 0.3867 0.1707; 0.6817 0.3918 0.4245; 0.5831 0.3909 0.6795; 0.6877 0.3995 0.9220; 0.6598 0.6281 0.1188; 0.5774 0.6118 0.3650; 0.6515 0.6305 0.6150; 0.5839 0.6222 0.8637; 0.5846 0.8863 0.1736; 0.6794 0.8946 0.4243; 0.5806 0.8903 0.6735; 0.6832 0.8986 0.9256; 0.9120 0.1116 0.1066; 0.8367 0.1262 0.3628; 0.9013 0.1178 0.6189; 0.8236 0.1423 0.8589; 0.8374 0.3576 0.1768; 0.9342 0.3477 0.4215; 0.8362 0.3629 0.6702; 0.9352 0.3539 0.9270; 0.9097 0.6227 0.1152; 0.8327 0.6299 0.3660; 0.9006 0.6196 0.6205; 0.8340 0.6391 0.8653; 0.8317 0.8570 0.1814; 0.9323 0.8513 0.4266; 0.8319 0.8617 0.6764; 0.9374 0.8643 0.9308"}}, "notes_on_the_results": {"doubts": ["On the free path HSE06 has only a point at the r²SCAN+rVV10 top, and is much lower there. Its own top may lie elsewhere on that path and be higher."]}, "run_times": ["tighter r²SCAN+rVV10 relaxations of the phases in our DFT code, 8 runs (96 atoms): 59 to 192 s each on 8 vCPUs (Intel Xeon).", "one route's r²SCAN+rVV10 relaxations and elastic bands in our DFT code, with starts and steps from PET-MAD, 4 runs (96 atoms): 747 to 1,731 s each on 8 vCPUs (Intel Xeon).", "a search for paths with PET-MAD, and its r²SCAN+rVV10 saddles in our DFT code, 2 runs (96 atoms): 1,802 to 2,305 s each on 16 vCPUs (Intel Xeon).", "r²SCAN+rVV10 single points in our DFT code, with a search for lower electronic states and Bader charges (96 atoms): 2,146 s on 8 vCPUs (Intel Xeon).", "the phases, bands and saddle relaxed again in r²SCAN, in our DFT code, with steps from PET-MAD, 2 runs (96 atoms): 124 to 3,620 s each on 8 vCPUs (AMD EPYC 9755, Intel Xeon).", "tighter r²SCAN relaxations of the phases in our DFT code, 2 runs (96 atoms): 113 to 910 s each on 8 vCPUs (AMD EPYC 9755, Intel Xeon).", "r²SCAN single points in our DFT code, with a search for lower electronic states (96 atoms): 1,875 s on 8 vCPUs (Intel Xeon).", "the phases, bands and saddle relaxed again in PBEsol, in our DFT code, with steps from PET-MAD, 2 runs (96 atoms): 134 to 1,805 s each on 8 vCPUs (AMD EPYC 9755, Intel Xeon).", "tighter PBEsol relaxations of the phases in our DFT code, 2 runs (96 atoms): 57 to 416 s each on 8 vCPUs (AMD EPYC 9755, Intel Xeon).", "PBEsol single points in our DFT code, with a search for lower electronic states (96 atoms): 364 s on 8 vCPUs (AMD EPYC 9755).", "the phases, bands and saddle relaxed again in LDA, in our DFT code, with steps from PET-MAD, 2 runs (96 atoms): 171 to 1,736 s each on 8 vCPUs (AMD EPYC 9755, Intel Xeon).", "tighter LDA relaxations of the phases in our DFT code, 2 runs (96 atoms): 56 to 229 s each on 8 vCPUs (AMD EPYC 9755, Intel Xeon).", "LDA single points in our DFT code, with a search for lower electronic states (96 atoms): 224 s on 8 vCPUs (AMD EPYC 9755).", "HSE06 single points in our DFT code, with a search for lower electronic states (96 atoms): 5,507 s on 16 vCPUs (Intel Xeon).", "HSE06 single points in our DFT code, with a search for lower electronic states, 2 runs (96 atoms): 97 to 109 s each on one H100.", "r²SCAN+rVV10 single points in our DFT code, with a search for lower electronic states and Berry phases (96 atoms): 2,913 s on 8 vCPUs (Intel Xeon).", "r²SCAN single points in our DFT code, with a search for lower electronic states and Berry phases (96 atoms): 3,514 s on 8 vCPUs (Intel Xeon).", "PBEsol single points in our DFT code, with a search for lower electronic states and Berry phases (96 atoms): 976 s on 8 vCPUs (Intel Xeon).", "LDA single points in our DFT code, with a search for lower electronic states and Berry phases (96 atoms): 1,094 s on 8 vCPUs (Intel Xeon)."]}